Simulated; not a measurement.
{"formula": "In6S7", "space_group": "P2_1/m", "property": "relaxed structure and ground state", "method": {"name": "PBE", "program": "VASP 6.6.1", "in_general": "The crystal is relaxed with density functional theory in VASP, a plane-wave PAW code, using PBE, a GGA functional, with spin. DFT starts from a learned potential's guess (PET-MAD or PET-OMat) where that lies near the starting structure, and from the starting structure too where the guess goes far. A few collinear magnetic orders are tried wherever a moment survives, and the relaxation keeps the starting symmetry unless such an order lowers it. All this is at 0 K, for perfectly ordered crystals, without zero-point energy, spin–orbit coupling, a Hubbard U or long-range dispersion forces. VASP gives the energies, forces and stresses, and our own optimiser moves the atoms and the cell, with the stress corrected for the finite cutoff."}, "structure": {"cell": {"a": 9.252, "b": 3.945, "c": 17.586, "beta": 102.2}, "sites": [["In", "2e", 0.0239, 0.25, 0.1024], ["In", "2e", 0.0746, 0.25, 0.6243], ["In", "2e", 0.3275, 0.25, 0.9684], ["In", "2e", 0.477, 0.25, 0.7772], ["In", "2e", 0.6442, 0.25, 0.4534], ["In", "2e", 0.8186, 0.25, 0.6869], ["S", "2e", 0.1148, 0.25, 0.8495], ["S", "2e", 0.1675, 0.25, 0.4975], ["S", "2e", 0.2371, 0.25, 0.2294], ["S", "2e", 0.5365, 0.25, 0.0892], ["S", "2e", 0.5589, 0.25, 0.5894], ["S", "2e", 0.748, 0.25, 0.3239], ["S", "2e", 0.8312, 0.25, 0.9674]], "relaxed_in": "PBE", "starting_structure": "a measured one from the Crystallography Open Database", "before_relaxation": {"space_group": "P2_1/m", "cell": {"a": 9.09, "b": 3.887, "c": 17.192, "beta": 101.95}, "sites": [["In", "2e", 0.0213, 0.25, 0.1044], ["In", "2e", 0.0662, 0.25, 0.6214], ["In", "2e", 0.3281, 0.25, 0.9682], ["In", "2e", 0.4704, 0.25, 0.7747], ["In", "2e", 0.6447, 0.25, 0.4535], ["In", "2e", 0.8181, 0.25, 0.6889], ["S", "2e", 0.1174, 0.25, 0.8461], ["S", "2e", 0.1654, 0.25, 0.4947], ["S", "2e", 0.2403, 0.25, 0.2283], ["S", "2e", 0.5359, 0.25, 0.0895], ["S", "2e", 0.5562, 0.25, 0.5906], ["S", "2e", 0.7563, 0.25, 0.3257], ["S", "2e", 0.8311, 0.25, 0.9675]]}}, "values": {"volume_Å3_per_atom": 24.13, "density_g_per_cm3": 4.83, "formation_energy_eV_per_atom": -0.516, "band_gap_eV": 0.35, "least_direct_gap_eV": 0.35, "magnetic_order": "none"}, "measured": ["Measured at an unlisted temperature: a = 9.090 Å, b = 3.887 Å, c = 17.192 Å and β = 101.95° (Hogg and Duffin, Acta Crystallographica 23, 111, 1967; COD 2310405). The relaxed volume is 5.6% larger. In the measured cell, the relaxed fractional coordinates put every atom within 0.09 Å of its measured place."], "notes_on_the_results": {"notes": ["Relaxed In₆S₇: space group P2_1/m, 26 atoms in the primitive cell, 24.13 Å³ per atom, 4.83 g/cm³", "Neighbours: In1, In3 and In5 have 6 S at 2.55 to 2.83 Å [InS₆ octahedron, uneven bonds, angles 84 to 99°]. In2 and In6 have 3 S at 2.55 to 2.64 Å and 1 In at 2.82 Å [InS₃, with angles of 90, 96, 98 and 100°]. In4 has 7 S at 3.09 to 3.54 Å [1 more S at 3.83 Å]. S1 has 3 In (1 at 2.55 and 2 at 2.59 Å). S2 has 3 In (1 at 2.55 and 2 at 2.65 Å). S3 has 5 In (2 at 2.58, 1 at 2.65 and 2 at 3.32 Å). S4 and S6 have 5 In (3 at 2.55 to 2.65 and 2 at 3.09 to 3.13 Å). S5 has 5 In (4 at 2.64 to 2.72 and 1 at 3.54 Å). S7 has 5 In (1 at 2.65, 2 at 2.81 and 2 at 2.83 Å).", "Formation energy: −0.516 eV per atom, from tetragonal In (space group I4/mmm) and orthorhombic S₈ (space group Fddd).", "Magnetism: no moments survive from a start with parallel spins.", "Band gap (PBE): 0.35 eV, direct, at the zone-boundary point k = (0, 0, 0.5). Here k is in the reciprocal axes of the conventional cell."]}, "run_times": {"this_calculation": ["The learned potential PET-MAD, first guess at the structure, which DFT may not use (26 atoms): 12 s on 4 vCPUs (Intel Xeon).", "VASP, PBE single point (26 atoms, 8 k-points, spin-polarised, light settings): 9.7 min on 32 vCPUs (AMD EPYC).", "The learned potential PET-OMat, finite-difference Hessian to precondition DFT's relaxation, 2 runs (26 atoms): 15 to 19 s each on 4 vCPUs (AMD EPYC).", "VASP, PBE relaxation, 2 runs (26 atoms, 3 steps): 5.3 min (16 k-points) and 8.0 min (36 k-points) on 32 vCPUs (AMD EPYC).", "VASP, PBE single point with band energies (26 atoms, 36 k-points, bands at 111 k-points): 21 min on 32 vCPUs (AMD EPYC).", "Together these used 23 vCPU-hours."]}}